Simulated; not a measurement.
{"reaction": "W(CO)5(CNMe) → W(CO)4(CNMe) + CO", "what": "Loss of CO from pentacarbonyl(methyl isocyanide)tungsten as a neutral molecule, in the gas", "ligands": {"CO": "carbonyl", "CNMe": "methyl isocyanide"}, "about": "Each species is calculated as one uncharged molecule in vacuum, in its lowest form found, whatever its form in a real solid, liquid or vapour. Molecules are chosen to fill series, and some have never been made.", "series": ["Loss of CO from M(CO)5(CNMe) as a neutral molecule, in the gas", "Loss of CO from W(CO)5Z (Z neutral) as a neutral molecule, in the gas"], "method": {"program": "The DFT code, in Gaussian basis sets, with all electrons and scalar relativity (X2C).", "structures": "Shapes, conformers and spins were searched with the learned potential OrbMol-v2. The lowest few of each spin were then relaxed in PBE0-D3(BJ), which also gave the harmonic vibrations. That used x2c-TZVPPall on C and H, and the energies' basis on other atoms.", "energies": "Single points on those structures, each with a search for lower electronic states, in x2c-TZVPPall (quadruple zeta from K on) with added diffuse functions, and with no counterpoise correction. Open shells are unrestricted, and so is a singlet where that lowers it. Each species has the spin that is lowest in ωB97M-V, which is the main method. ωB97M(2) is a double hybrid. Its second-order term can fail badly for a partly filled d shell, above all in the first row.", "CCSD(T)": "On restricted Hartree–Fock orbitals, in x2c-TZVPPall, plus MP2's change on going to x2c-QZVPPall with added diffuse functions. Hf to Hg instead have cc-pwCVTZ-PP and cc-pwCVQZ-PP, with core potentials. The valence is correlated, with any shells just under it, and the rest is frozen. It isn't extrapolated to a complete basis.", "thermal_terms": "An ideal gas at 1 bar, of rigid rotors with PBE0-D3(BJ)'s unscaled harmonic vibrations. The entropy of modes under about 100 cm⁻¹ is damped by Grimme's formula. Only one conformer counts, so entropies and free energies of floppy molecules are rough. All the methods share these terms, and the spin–orbit shift.", "charges_and_bond_orders": "Intrinsic charges and spin populations come from the DFT code's own form of intrinsic atomic orbitals, and bond orders are Wiberg–Mayer indices in similar orbitals.", "spin_orbit_coupling": "Its shift is that of self-consistent two-component PBE0, in a triple-zeta basis with spin–orbit core potentials on heavy atoms. A light degenerate radical has its first-order lowering instead, and a free F, Cl or Br atom has its hydride's shift plus that lowering (an atom's from the DFT code's built-in PBE atom)."}, "check_against_measurements": "On 25 measured binding enthalpies of neutral ligands (mostly CO on transition metals, and amines and ethers on group 13), ωB97M-V is off by a mean of 13 kJ/mol (12%), and misses the marks that were set beforehand. Its changes between like molecules are 52% off, and 23 of the 27 clear ones have the right sign. The other methods' mean errors are PBE0-D3(BJ) 14% (a miss), r²SCAN-D4 17% (a miss), ωB97M(2) 27% (a miss), CCSD(T) 9.9% on 18. CCSD(T)'s leaves out 2 cases with a free Cu atom or opposed spins, withheld by a rule made after this check showed that such values can be far off.", "check_of_the_search": "Of 139 random reactions that were searched again, with 2.5 times the effort and other random starts, 0 of 263 species and 2 of 32 saddles came out over 4 kJ/mol lower. The largest fall in a barrier was 41 kJ/mol (13%). The reaction enthalpies moved by a mean of 0.1 kJ/mol (0.04%). That leaves out 1 whose repeat hadn't ended.", "products_less_reactants": {"enthalpy_at_298_K_kJ_per_mol": {"ωB97M-V": 182.4, "PBE0-D3(BJ)": 198.0, "r²SCAN-D4": 198.6, "ωB97M(2)": 193.2, "CCSD(T)": 180.8}, "agreement": "The 5 values agree on its sign. They span 18 kJ/mol, or 10% of ωB97M-V's.", "its_parts_kJ_per_mol": {"ωB97M-V electronic energy": 189.9, "spin–orbit shift": -1.1, "PBE0-D3(BJ) zero-point energy": -8.6, "heating to 298 K": 2.2}, "PBE0-D3(BJ)_entropy_at_298_K_J_per_mol_K": 166, "ωB97M-V_Gibbs_energy_at_1_bar_kJ_per_mol": {"298 K": 133, "500 K": 98, "700 K": 63}, "D3(BJ)_dispersion's_part_of_PBE0's_value_kJ_per_mol": 10.3}, "the_broken_bond_in_PBE0-D3(BJ)": {"ligand": "CO", "distances_Å": {"W–C": 2.041}, "bond_order": 0.84, "relaxed_force_constant_N_per_m": 247, "ligand's_intrinsic_charge_e": -0.06, "ligand's_Bader_charge_e": -0.29, "electronic_energy_to_part_the_unrelaxed_fragments_kJ_per_mol": 224, "their_relaxation_afterwards_kJ_per_mol": {"the rest": -17, "the ligand": -2}}, "ceilings_on_the_rate": {"method": "A rough ceiling, as no path was searched: the equilibrium constant, times the rate at which the two products would rejoin if every collision of hard spheres 5 Å across did so, and at most kT/h. A barrier to rejoining, a change of spin or the need to line up makes the real rate lower, perhaps by powers of ten. It's the forward rate alone, in the high-pressure limit, so a small molecule at a reactor's pressure can be far slower, and a surface far faster. The rates aren't checked against measurements, and an error of 10 kJ/mol changes one 8-fold at 300 °C. The methods share their entropies, whose error can be tenfold too, and isn't in the spread.", "200 °C": {"log10_of_the_rate_per_s": {"ωB97M-V": -1.4, "PBE0-D3(BJ)": -3.2, "r²SCAN-D4": -3.2, "ωB97M(2)": -2.6, "CCSD(T)": -1.3}, "spread_across_methods_in_powers_of_ten": 2.0, "in_ωB97M-V": {"set_by": "the products' parting", "ΔH_kJ_per_mol": 181, "log10_of_the_prefactor_of_exp(−ΔH/RT)_per_s": 18.6}}, "300 °C": {"log10_of_the_rate_per_s": {"ωB97M-V": 2.1, "PBE0-D3(BJ)": 0.6, "r²SCAN-D4": 0.6, "ωB97M(2)": 1.1, "CCSD(T)": 2.2}, "spread_across_methods_in_powers_of_ten": 1.6, "in_ωB97M-V": {"set_by": "the products' parting", "ΔH_kJ_per_mol": 180, "log10_of_the_prefactor_of_exp(−ΔH/RT)_per_s": 18.5}}, "400 °C": {"log10_of_the_rate_per_s": {"ωB97M-V": 4.5, "PBE0-D3(BJ)": 3.3, "r²SCAN-D4": 3.3, "ωB97M(2)": 3.7, "CCSD(T)": 4.7}, "spread_across_methods_in_powers_of_ten": 1.4, "in_ωB97M-V": {"set_by": "the products' parting", "ΔH_kJ_per_mol": 179, "log10_of_the_prefactor_of_exp(−ΔH/RT)_per_s": 18.4}}}, "species": [{"species": "W(CO)5(CNMe)", "name": "pentacarbonyl(methyl isocyanide)tungsten", "formula": "C7H3NO5W", "spin": "singlet", "spins_tried": ["singlet", "triplet", "quintet"], "starts_relaxed": {"by the learned potential": 46, "by DFT, until clearly higher": 3}, "in_PBE0-D3(BJ)": {"bonds_to_the_centre": [{"ligand": "CO", "count": 4, "distances_Å": {"W–C": 2.041}, "bond_order": 0.84, "relaxed_force_constant_N_per_m": 247, "ligand's_intrinsic_charge_e": -0.06}, {"ligand": "CO", "count": 1, "distances_Å": {"W–C": 2.026}, "bond_order": 0.89, "relaxed_force_constant_N_per_m": 268, "ligand's_intrinsic_charge_e": -0.07}, {"ligand": "CNMe", "count": 1, "distances_Å": {"W–C": 2.102}, "bond_order": 0.67, "relaxed_force_constant_N_per_m": 207, "ligand's_intrinsic_charge_e": 0.1}], "angles_degrees": {"C–W–C": [90, 180]}, "centre's_charge_e": {"intrinsic": 0.21, "Bader": 1.55}, "dipole_moment_D": 6.25, "highest_filled_level_eV": -6.42, "orbital_gap_eV": 5.02, "zero_point_energy_kJ_per_mol": 234.5, "entropy_at_298_K_J_per_mol_K": 543, "strongest_harmonic_infrared_bands_[cm⁻¹,km/mol]": [[403, 119], [605, 140], [2067, 5979], [2169, 578], [2285, 670]], "atoms_Å": "W 0.000 0.000 0.000; C -0.418 1.995 0.102; O -0.655 3.109 0.161; C -1.527 -0.388 1.272; O -2.389 -0.607 1.990; C 0.423 -1.994 -0.106; O 0.655 -3.109 -0.163; C -1.270 -0.185 -1.587; O -1.983 -0.289 -2.472; C 1.276 0.187 1.582; O 1.986 0.290 2.469; C 1.585 0.403 -1.320; N 2.462 0.627 -2.050; C 3.522 0.897 -2.933; H 3.291 0.501 -3.923; H 3.677 1.974 -3.008; H 4.437 0.430 -2.568"}}, {"species": "W(CO)4(CNMe)", "name": "tetracarbonyl(methyl isocyanide)tungsten", "formula": "C6H3NO4W", "spin": "singlet", "spins_tried": ["singlet", "triplet", "quintet"], "starts_relaxed": {"by the learned potential": 74, "by DFT, until clearly higher": 5}, "in_PBE0-D3(BJ)": {"bonds_to_the_centre": [{"ligand": "CO", "count": 2, "distances_Å": {"W–C": 2.033}, "bond_order": 0.87, "relaxed_force_constant_N_per_m": 245, "ligand's_intrinsic_charge_e": -0.08}, {"ligand": "CO", "count": 1, "distances_Å": {"W–C": 2.013}, "bond_order": 0.94, "relaxed_force_constant_N_per_m": 269, "ligand's_intrinsic_charge_e": -0.09}, {"ligand": "CO", "count": 1, "distances_Å": {"W–C": 1.921}, "bond_order": 1.32, "relaxed_force_constant_N_per_m": 396, "ligand's_intrinsic_charge_e": -0.08}, {"ligand": "CNMe", "count": 1, "distances_Å": {"W–C": 2.097}, "bond_order": 0.68, "relaxed_force_constant_N_per_m": 196, "ligand's_intrinsic_charge_e": 0.08}], "angles_degrees": {"C–W–C": [88, 89, 90, 91, 93, 176, 177]}, "centre's_charge_e": {"intrinsic": 0.25, "Bader": 1.47}, "dipole_moment_D": 7.36, "highest_filled_level_eV": -6.12, "orbital_gap_eV": 3.3, "zero_point_energy_kJ_per_mol": 212.5, "entropy_at_298_K_J_per_mol_K": 511, "strongest_harmonic_infrared_bands_[cm⁻¹,km/mol]": [[2012, 1152], [2045, 2550], [2057, 1223], [2136, 733], [2266, 688]], "atoms_Å": "W 0.000 0.000 0.000; C 0.480 1.367 -1.426; O 0.819 2.133 -2.204; C -0.350 -1.351 1.477; O -0.475 -2.107 2.326; C 0.016 1.466 1.380; O 0.048 2.296 2.168; C 1.880 -0.271 0.283; O 3.009 -0.443 0.444; C -0.128 -1.510 -1.450; N -0.168 -2.354 -2.252; C -0.148 -3.381 -3.210; H 0.629 -4.104 -2.958; H 0.057 -2.966 -4.197; H -1.112 -3.891 -3.230"}}, {"species": "CO", "name": "carbon monoxide", "formula": "CO", "smiles": "[C-]#[O+]", "spin": "singlet"}], "run_times": ["search over shapes, conformers and spins, with the learned potential OrbMol-v2, 3 runs (2 to 17 atoms): 11 to 228 s each on 4 vCPUs (AMD EPYC, Intel Xeon).", "PBE0-D3(BJ) relaxations and vibrations, in the DFT code, 2 runs (15 to 17 atoms): 2,194 to 2,202 s each on 8 vCPUs (AMD EPYC).", "single points in four functionals, with PBE0's charges and bond orders, in the DFT code, 2 runs (15 to 17 atoms): 298 to 490 s each on 8 vCPUs (AMD EPYC).", "PBE0-D3(BJ) relaxations and vibrations, in the DFT code (2 atoms): 6 s on 4 vCPUs (AMD EPYC).", "single points in four functionals, with PBE0's charges and bond orders, in the DFT code (2 atoms): 9 s on 4 vCPUs (AMD EPYC).", "PBE0 single points without and with spin–orbit coupling, in the DFT code, 2 runs (15 to 17 atoms): 20 to 30 s each on 8 vCPUs (AMD EPYC).", "CCSD(T) in a triple-zeta basis, and MP2 in a quadruple-zeta one, in the DFT code (17 atoms): 42 s on one H200.", "CCSD(T) in a triple-zeta basis, and MP2 in a quadruple-zeta one, in the DFT code (15 atoms): 928 s on 32 vCPUs (AMD EPYC).", "PBE0 single points without and with spin–orbit coupling, in the DFT code (2 atoms): 3 s on 4 vCPUs (AMD EPYC).", "CCSD(T) in a triple-zeta basis, and MP2 in a quadruple-zeta one, in the DFT code (2 atoms): 3 s on 4 vCPUs (AMD EPYC).", "PBE0-D3(BJ) single points of the two unrelaxed fragments, in the DFT code (15 atoms): 59 s on 8 vCPUs (AMD EPYC)."]}